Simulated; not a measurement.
{"formula": "LiCrGe2O6", "space_group": "P2_1/c", "property": "effective masses", "method": {"name": "r²SCAN+U without spin–orbit coupling or phonons, as the bare bands' conductivity masses, averaged over each edge's carriers at 300 K", "program": "The DFT code and BoltzTraP2 26.3.1"}, "notes": ["A carrier's mass is the harmonic mean over directions.", "The distance to the next band is the least at one k-point, among the states within 0.1 eV of the edge.", "A density-of-states mass is that of one band with both spins which would hold as many carriers.", "The moments are held in their order, which a real crystal may have lost at 300 K. Another order, even of nearly the same energy, can halve or double a heavy mass.", "These masses can depend strongly on the U, and with the same U two codes differed by a quarter in one of our tests. Real carriers in such a crystal may hop as small polarons, which are left out.", "Coordinates of k are in the reciprocal axes of the conventional cell.", "The remaining notes are on the crystal's structure and ground state.", "In our tests on oxides, the gap in r²SCAN with a U missed measured ones by 0.5 eV on average, and was about as often too wide as too narrow.", "r²SCAN+U can choose the wrong magnetic order, or give one to a crystal that really has none."], "caution": "Some of these results are doubtful; see the notes after them.", "values": {"electron_mass_mₑ": 2.9, "electron_masses_by_direction_mₑ": {"at 11° from the normal to the bc plane": 2.0, "along b": 2.9, "at 11° from c": 5.2}, "electron_density_of_states_mass_mₑ": 2.9, "effective_density_of_conduction_states_at_300_K_per_cm3": 1.2e+20, "conduction_bottom_at": "near k = (0.39, 0, −0.42)", "distance_to_the_next_conduction_band_of_its_spin_eV": 0.0, "distance_to_the_conduction_bottom_of_the_other_spin_eV": 0.31, "hole_mass_mₑ": 7.8, "hole_masses_by_direction_mₑ": {"along b": 4.2, "at 4° from a": 12, "at 4° from the normal to the ab plane": 16}, "hole_density_of_states_mass_mₑ": 5.9, "effective_density_of_valence_states_at_300_K_per_cm3": 3.6e+20, "valence_top_at": "near k = (0.5, 0.42, 0)", "distance_to_the_next_valence_band_of_its_spin_eV": 0.0, "distance_to_the_valence_top_of_the_other_spin_eV": 0.98}, "structure": {"cell": {"a": 9.528, "b": 8.738, "c": 5.349, "beta": 103}, "sites": [["Li", "4e", 0.2439, 0.0097, 0.461], ["Cr", "4e", 0.2486, 0.6593, 0.4599], ["Ge", "4e", 0.0548, 0.1588, 0.8259], ["Ge", "4e", 0.4527, 0.1558, 0.2284], ["O", "4e", 0.1126, 0.1863, 0.1603], ["O", "4e", 0.133, 0.5048, 0.2428], ["O", "4e", 0.1359, 0.6679, 0.7403], ["O", "4e", 0.3575, 0.6667, 0.1823], ["O", "4e", 0.3817, 0.2079, 0.4939], ["O", "4e", 0.3855, 0.5257, 0.6713]], "relaxed_in": "r²SCAN+U (U = 1 eV on Cr)", "starting_structure": "a measured one from the Crystallography Open Database"}, "ground_state": {"method": "r²SCAN+U", "program": "dft", "energy_above_hull_meV_per_atom": 29, "magnetic_order": "ferromagnetic", "kind_of_order_is_decided_in_this_method": false}, "notes_on_the_results": {"notes": ["The remaining notes are on the crystal's structure and ground state.", "The magnetic order is undecided, since the lowest states are too close to rank with confidence.", "The gap depends on the order: in r²SCAN+U and on the same k-points, another state, with opposed spins and no net moment, has a gap that is 0.13 eV wider."], "on_the_method": {"known_error": "We have no test on magnets or on bands as narrow as its holes', whose masses depend strongly on the functional and the U, and whose real carriers often hop as small polarons."}}, "run_times": {"this_property": ["r²SCAN+U single point with band energies, 7 runs (40 atoms, 96 k-points, spin-polarised): from 25 s (bands at 2 k-points) to 3.7 min (bands at 320 k-points) on 16 vCPUs (AMD EPYC), summing to 14 min.", "BoltzTraP2, band interpolation and Boltzmann transport (40 atoms, 14 bands, 569 irreducible k-points): 26 s on 4 vCPUs (AMD EPYC).", "Together these used 3.8 vCPU-hours."]}}